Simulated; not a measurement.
{"formula": "Ba4InIrO8", "space_group": "Cmmm", "property": "magnetic ground state among collinear orders", "method": {"name": "r²SCAN", "program": "dft", "known_error": "On insulators without a U in our tests, it told rightly whether a magnet has a net moment or is an antiferromagnet in 124 of 135, missed measured ordered moments by 0.4 μB on average, and gave an order to 9 of 22 that really have none. Its competing phases and elements may have used one too. Put on one zero, their energies agreed within 0.13 meV per atom in nine of ten, but about one magnetic run in fifty ended in another state."}, "notes": ["The moments are spins alone, and a site's is that within a sphere whose radius is about 0.4 of its atom's shortest bond. That holds only a third to three quarters of a 4d or 5d ion's spin.", "A label such as O2 counts that element's sites, in the structure's order.", "The values with spin–orbit coupling rest on a further run, with no atom moved and the spins started along c. All the others leave it out.", "The magnetic orders were compared without spin–orbit coupling, which is strong on Ir, and can change which is lowest."], "caution": "Some of these results are doubtful; see the notes after them.", "structure": {"cell": {"a": 5.904, "b": 13.144, "c": 5.906}, "sites": [["Ba", "4i", 0, 0.3572, 0], ["Ba", "4j", 0, 0.1421, 0.5], ["In", "2a", 0, 0, 0], ["Ir", "2c", 0.5, 0, 0.5], ["O", "4i", 0, 0.1606, 0], ["O", "4j", 0, 0.3515, 0.5], ["O", "8o", 0.2582, 0, 0.2645]], "relaxed_in": "r²SCAN", "starting_structure": "a guess, made by putting other elements into another crystal's structure, and relaxing or resizing it with learned potentials"}, "values": {"magnetic_order": "antiferromagnetic", "kind_of_order_is_decided_in_this_method": true, "net_moment_μB_per_formula_unit": 0.0, "site_moments_μB": {"Ir": [0.83, -0.83], "O2": [0.18, -0.18], "O3": [0.07, -0.07]}, "with_spin_orbit": {"sizes_of_spin_moments_μB": {"Ir": 0.74, "O": {"from": 0.0, "to": 0.16}}}, "without_it_on_the_same_k_points": {"sizes_of_spin_moments_μB": {"Ir": 0.83, "O": {"from": 0.0, "to": 0.18}}}, "list_of_orders": [{"order": "the ground state's order (spins opposed in all of the Ir–Ir pairs at 5.90 Å and half at 7.20 Å)", "energy_meV_per_magnetic_atom": -6.0}, {"order": "spins opposed in half of the Ir–Ir pairs at 5.90 Å and half at 7.20 Å", "energy_meV_per_magnetic_atom": -3.6}, {"order": "spins opposed in half of the Ir–Ir pairs at 5.90 Å and none at 7.20 Å", "energy_meV_per_magnetic_atom": -3.4}, {"order": "spins opposed in half of the Ir–Ir pairs at 5.90 Å and all at 7.20 Å", "energy_meV_per_magnetic_atom": -2.8}, {"order": "parallel spins", "energy_meV_per_magnetic_atom": 0}]}, "ground_state": {"method": "r²SCAN", "program": "dft", "energy_above_hull_meV_per_atom": 0}, "notes_on_the_results": {"notes": ["By their coarse meshes of k-points, the list's energies can be several meV off.", "Spins are opposed in all of the Ir–Ir pairs at 5.90 Å and in half at 7.20 Å. The spins form alternating (111) layers, 4.0 Å apart.", "This is the lowest state found from seven collinear starts. The list's distances and energies, per Ir, are from rougher runs with fewer k-points, on the structure relaxed from parallel spins. With the full k-points, and relaxed only where that promised a gain, this state lies 6.0 meV per Ir below parallel spins. Relaxing this order promised next to no gain, so its structure is the one to which the parallel start relaxed. The list leaves out further states, from +0.6 up.", "Without a U, the gap in r²SCAN of a compound with moments on an open d shell can be several times too narrow.", "By the formula's charges, its Ir has four 5d electrons, and in an octahedron spin–orbit coupling usually leaves such an ion with no moment (J = 0). So the real crystal may well have no moments on Ir, and no order of them. In our tests K₂OsBr₆ and Ba₂YIrO₆ kept their moments even with the coupling, though both are really non-magnetic (Warzanowski et al., doi:10.1103/PhysRevB.108.125120, 2023; and Hammerath et al., arXiv:1707.06027, 2017)."]}}